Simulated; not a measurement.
{"formula": "Gd5Pb3", "space_group": "P6_3/mcm", "property": "plasma frequency and Fermi velocity", "method": {"name": "r²SCAN", "program": "The DFT code and BoltzTraP2 26.3.1", "known_error": "In our tests on 28 metals, its plasma frequencies missed the measured ones by 13% in the median and were mostly too high, most of all in the magnets Fe and FeSn, at 1.7 and 2.6 times the measured."}, "notes": ["BoltzTraP2 interpolated the bands from 112 irreducible k-points. The sums over the Fermi surface are at 300 K, without spin–orbit coupling. The plasma frequency is Drude's, unscreened. All electrons are taken to have one mean free path λ, which isn't calculated. Correlations that make electrons heavier are left out.", "These are the figures of the magnetic order that is given, and can change much with that order.", "The remaining notes are on the crystal's structure and ground state.", "r²SCAN can choose the wrong magnetic order in a metal."], "structure": {"cell": {"a": 9.24, "c": 6.613}, "sites": [["Gd", "4d", "1/3", "2/3", 0], ["Gd", "6g", 0.259, 0, 0.25], ["Pb", "6g", 0.6166, 0, 0.25]], "relaxed_in": "r²SCAN", "starting_structure": "a calculated one from the Materials Project"}, "values": {"plasma_frequency_eV": 1.65, "rms_fermi_velocity_1e5_m_per_s": 3.38, "resistivity_times_mean_free_path_1e-16_ohm_m2": 66.5, "lowest_plasma_frequency_eV": 0.95, "highest_plasma_frequency_eV": 2.53, "resistivity_times_mean_free_path_along_best_axis_1e-16_ohm_m2": 30.6, "resistivity_times_mean_free_path_along_worst_axis_1e-16_ohm_m2": 161, "spin_polarisation_of_current_percent": 65}, "ground_state": {"method": "r²SCAN", "program": "dft", "energy_above_hull_meV_per_atom": 0, "magnetic_order": "ferromagnetic"}, "notes_on_the_results": {"notes": ["The plasma frequency is 0.95 eV in the ab plane and 2.53 along c, with a root mean square of 1.65.", "The resistivity times λ is 161 × 10⁻¹⁶ Ω m² in the ab plane and 30.6 along c, with a harmonic mean of 66.5.", "The mean plasma frequency is 1.50 eV for the majority spin and 0.70 eV for the minority spin, which add in squares. In these sums the two spins have 0.25 and 0.03 states per eV and atom, with root-mean-square velocities of 3.24 and 4.35 × 10⁵ m/s. With one relaxation time, the current's spin polarisation is 65%, in favour of the majority spin."]}, "run_times": {"this_property": ["r²SCAN single point with band energies, 7 runs (16 atoms, 216 k-points, spin-polarised): from 41 s (bands at 20 k-points) to 99 s (bands at 160 k-points) on 16 vCPUs (AMD EPYC), summing to 8.4 min.", "BoltzTraP2, band interpolation and Boltzmann transport, 3 runs (16 atoms, 12 bands): from 3 s (20 irreducible k-points) to 3 s (112 irreducible k-points) on 4 vCPUs (AMD EPYC), summing to 9 s.", "Together these used 2.2 vCPU-hours."]}}